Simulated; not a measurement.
{"formula": "LaFeO3", "space_group": "Pnma", "property": "relaxed structure and ground state", "method": {"name": "HSEsol", "program": "dft", "in_general": "The crystal is relaxed with density functional theory in a plane-wave PAW code, using HSEsol, a hybrid of PBEsol with a quarter of exact exchange at short range, with spin. DFT starts from a learned potential's guess (PET-MAD or PET-OMat) where that lies near the starting structure, and from the starting structure too where the guess goes far. A few collinear magnetic orders are tried wherever a moment survives, and the relaxation keeps the starting symmetry unless such an order lowers it. All this is at 0 K, for perfectly ordered crystals, without zero-point energy, spin–orbit coupling, a Hubbard U or long-range dispersion forces. Here r²SCAN relaxes each crystal first and searches its magnetic orders. HSEsol then relaxes it again on a coarser k-mesh, and its energy is corrected to the usual mesh by the change that r²SCAN shows between the two. In HSE06, where we tested it, that leaves an error of about 2 meV per atom in an insulator, and up to 20 in a metal. Where both functionals give a crystal no moments and a gap of over 0.15 eV, and r²SCAN shows that the coarser mesh displaces its structure, that is corrected in the same way.", "caveats": ["HSEsol keeps HSE06's screening length, which HSE06's authors chose partly by its agreement with 13 solids' measured band gaps, and this crystal may have been among them."]}, "values": {"volume_Å3_per_atom": 11.8, "density_g_per_cm3": 6.83, "formation_energy_eV_per_atom": -2.811, "band_gap_eV": 3.54, "least_direct_gap_eV": 3.54, "magnetic_order": "antiferromagnetic", "net_spin_moment_μB_per_formula_unit": 0.0, "largest_atomic_spin_moment_μB": 3.94}, "structure": {"cell": {"a": 5.527, "b": 7.775, "c": 5.493}, "sites": [["La", "4c", 0.034, 0.25, 0.4924], ["Fe", "4a", 0, 0, 0], ["O", "4c", 0.4839, 0.25, 0.5762], ["O", "8d", 0.2157, 0.5408, 0.7165]], "relaxed_in": "HSEsol", "starting_structure": "a measured one from the Crystallography Open Database", "before_relaxation": {"space_group": "Pnma", "cell": {"a": 5.565, "b": 7.852, "c": 5.555}, "sites": [["La", "4c", 0.0289, 0.25, 0.4933], ["Fe", "4a", 0, 0, 0], ["O", "4c", 0.486, 0.25, 0.5741], ["O", "8d", 0.2173, 0.5394, 0.7182]]}}, "measured": ["Measured at 275 K: a = 5.565 Å, b = 7.852 Å and c = 5.555 Å (Dixon et al., Journal of Solid State Chemistry, 2015; COD 1561805). The relaxed volume is 2.8% smaller. In the measured cell, the relaxed fractional coordinates put every atom within 0.03 Å of its measured place."], "notes_on_the_results": {"notes": ["Relaxed LaFeO₃: space group Pnma, 20 atoms in the primitive cell, 11.80 Å³ per atom, 6.83 g/cm³", "Neighbours: La has 10 O at 2.39 to 3.14 Å [2 more O at 3.28 Å]. Fe has 6 O (4 at 1.99 and 2 at 2.00 Å) [FeO₆ octahedron]. O1 has 2 Fe at 1.99 Å (155° apart) and 4 La (2 at 2.39 to 2.53 and 2 at 3.08 to 3.14 Å). O2 has 2 Fe at 1.99 and 2.00 Å (156° apart) and 3 La (1 at 2.42, 1 at 2.62 and 1 at 2.76 Å). The shortest La–Fe distance is 3.23 Å, La–La 3.84 Å and Fe–Fe 3.89 Å.", "Formation energy: −2.811 eV per atom, from double hcp La (space group P6_3/mmc), ferromagnetic bcc Fe (space group Im-3m) and O₂ molecules.", "Magnetism: antiferromagnetic, with no net moment. Spins are opposed in all of the Fe–Fe pairs at 3.89 Å and in none at 5.50 Å. The spins form alternating (110) layers, 2.3 Å apart. The pairs that O bridges at over 140° are Fe–O–Fe at 3.89 Å (155 to 156°), all opposed. The moments within atomic spheres, whose radii are about 0.4 of each atom's shortest bond and so grow with it, are Fe ±3.94 μB. r²SCAN searched the magnetic orders from 18 collinear starts, and its best with opposed spins was then relaxed in HSEsol, as were parallel spins. In HSEsol it lies 231 meV per Fe below them. On HSEsol's own k-mesh, which can miss the band edges, the parallel state's gap is 1.68 eV, against this one's 3.54. In r²SCAN itself, the best order with opposed spins lies 311 meV per Fe below parallel spins. The parallel state has little or no gap there.", "r²SCAN had relaxed the crystal to 12.14 Å³ per atom.", "Band gap (HSEsol): 3.54 eV, direct, at the zone-boundary point k = (0, 0.5, 0.5). On this structure r²SCAN's gap is 1.67 eV, and direct. Here k is in the reciprocal axes of the conventional cell."]}, "run_times": {"this_calculation": ["r²SCAN single point, 7 runs (20 atoms): from 13 s (90 k-points, light settings) to 19 s (90 k-points, spin-polarised, light settings) on 4 vCPUs, summing to 1.8 min.", "r²SCAN single point, 22 runs (spin-polarised): from 6 s (20 atoms, 90 k-points, light settings) to 44 s (20 atoms, 392 k-points) on 16 vCPUs, summing to 5.5 min.", "r²SCAN single point (40 atoms, 48 k-points, spin-polarised, light settings): 4 s on one H100 GPU.", "r²SCAN relaxation (20 atoms, 150 k-points, spin-polarised, 5 steps): 12 s on 16 vCPUs (AMD EPYC).", "r²SCAN relaxation (20 atoms, 36 k-points, spin-polarised, 6 steps): 23 s on 4 vCPUs (AMD EPYC 9R45).", "HSEsol single point, 4 runs (20 atoms, 24 k-points, spin-polarised): 2.0 to 5.0 min each on 16 vCPUs, summing to 11 min.", "PBEsol+U single point, 3 runs (20 atoms, 18 k-points, spin-polarised): 10 to 26 s each on 4 vCPUs, summing to 47 s.", "PBEsol+U search for the lowest filling of the orbitals (20 atoms, 18 k-points, spin-polarised, light settings): 28 s on 4 vCPUs (Intel Xeon 6975P-C).", "HSEsol relaxation, 2 runs (20 atoms, 24 k-points, spin-polarised, 6 steps): 7.0 to 13 min each on 16 vCPUs.", "r²SCAN single point with band energies, 4 runs (20 atoms, 150 k-points, spin-polarised): from 18 s (bands at 10 k-points) to 34 s (bands at 92 k-points) on 16 vCPUs (Intel Xeon), summing to 96 s.", "HSEsol single point with band energies (20 atoms, 32 k-points, bands at 1 k-point, spin-polarised): 4.6 min on 16 vCPUs (Intel Xeon).", "Together these used 12 vCPU-hours and 4 s of an H100."]}}